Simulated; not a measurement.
{"formula": "Ba2GeSe4", "space_group": "P2_1/m", "property": "Seebeck coefficient against doping and temperature", "of": {"carriers": "electrons"}, "method": {"name": "Boltzmann equation at a constant relaxation time, on r²SCAN's bands with spin–orbit coupling and without rVV10", "program": "The DFT code and BoltzTraP2 26.3.1", "known_error": "In our only tests with gaps over 1 eV in r²SCAN, on three oxides and TiCoSb, whose gaps reach 2.2 eV, it fell short of all 14 measured coefficients, typically by a third. Our checks add no k-points between the lines that a note describes, so a value can occasionally be off by several times what they show, above all where many bands cross near an edge, as in a supercell."}, "notes": ["Each mass is that of one parabolic band with as many electrons and the same conductivity or Seebeck coefficient.", "The values without an axis are for grains of all orientations side by side. In so low a symmetry the axes are the conductivity's principal ones, which are found anew at each doping and temperature.", "While one sign of carrier conducts, the coefficient depends on how the relaxation time changes with energy, and not on its length. The second set of values has scattering in proportion to the density of states, which in doped crystals missed measurements by more, nearly always falling short, and sometimes had the wrong sign.", "The highest power factor is sought among the dopings of 10¹⁷ to 10²¹ per cm³ that give the coefficient the carriers' own sign, and leave the Fermi level within 0.5 eV of the gap.", "Doping only moves the Fermi level in the static crystal's bands, which is crude at 10²¹ per cm³. Phonon drag and polarons are left out, and whether the crystal can be so doped or so heated isn't calculated.", "The remaining notes are on the crystal's structure and ground state.", "The gap in r²SCAN+rVV10 is typically 20 to 30% too narrow, by our tests."], "values": {"net_doping_per_cm3": [1e+18, 1e+19, 1e+20, 1e+21], "seebeck_coefficient_microvolt_per_K": {"300 K": [-442, -255, -120, -26], "600 K": [-572, -376, -197, -52], "900 K": [-634, -436, -245, -80]}, "seebeck_coefficient_with_scattering_by_density_of_states_microvolt_per_K": {"300 K": [-358, -168, -30, -7], "600 K": [-471, -276, -105, -22], "900 K": [-543, -346, -162, -36]}, "seebeck_coefficient_by_axis_microvolt_per_K": {"best conducting": {"300 K": [-448, -260, -127, -35], "600 K": [-582, -387, -208, -62], "900 K": [-645, -448, -257, -87]}, "second": {"300 K": [-440, -251, -112, -2], "600 K": [-558, -362, -182, -21], "900 K": [-613, -415, -223, -51]}, "third": {"300 K": [-420, -233, -100, -14], "600 K": [-542, -347, -166, -58], "900 K": [-614, -416, -228, -117]}}, "conductivity_over_relaxation_time_1e18_per_ohm_m_s": {"300 K": [0.05, 0.48, 3.8, 21], "600 K": [0.036, 0.35, 3.1, 19], "900 K": [0.028, 0.28, 2.6, 17]}, "conductivity_over_relaxation_time_by_axis_1e18_per_ohm_m_s": {"best conducting": {"300 K": [0.084, 0.82, 6.8, 43], "600 K": [0.064, 0.64, 5.8, 41], "900 K": [0.053, 0.53, 5.0, 37]}, "second": {"300 K": [0.051, 0.5, 3.9, 16], "600 K": [0.035, 0.34, 3.0, 14], "900 K": [0.025, 0.25, 2.2, 12]}, "third": {"300 K": [0.015, 0.14, 0.91, 2.4], "600 K": [0.0086, 0.084, 0.67, 2.5], "900 K": [0.0059, 0.058, 0.51, 2.8]}}, "undoped_seebeck_coefficient_microvolt_per_K": {"900 K": 131}, "undoped_seebeck_coefficient_with_scattering_by_density_of_states_microvolt_per_K": {"900 K": -122}, "undoped_seebeck_coefficient_by_axis_microvolt_per_K": {"best conducting": {"900 K": 334}, "second": {"900 K": -824}, "third": {"900 K": 2}}, "undoped_conductivity_over_relaxation_time_1e18_per_ohm_m_s": {"900 K": 9.4e-05}, "undoped_conductivity_over_relaxation_time_by_axis_1e18_per_ohm_m_s": {"best conducting": {"900 K": 0.00022}, "second": {"900 K": 4.4e-05}, "third": {"900 K": 1.8e-05}}, "undoped_carriers_of_each_sign_per_cm3": {"900 K": 1500000000000000.0}, "fermi_level_above_the_conduction_band_bottom_eV": {"300 K": [-0.06, 0.0, 0.09, 0.28], "600 K": [-0.21, -0.08, 0.05, 0.27], "900 K": [-0.38, -0.2, -0.01, 0.26]}, "conductivity_mass_in_electron_masses": {"300 K": [0.56, 0.58, 0.73, 1.4], "600 K": [0.79, 0.8, 0.9, 1.5], "900 K": [1.0, 1.0, 1.1, 1.6]}, "seebeck_mass_in_electron_masses": {"300 K": [0.67, 0.71, 0.97, 0.85], "600 K": [0.92, 0.93, 1.0, 0.88], "900 K": [0.99, 0.99, 1.0, 0.93]}, "highest_power_factor_over_relaxation_time_1e10_W_per_m_K2_s": {"300 K": 5.6, "600 K": 13, "900 K": 18}, "doping_at_that_power_factor_per_cm3": {"300 K": 1e+20, "600 K": 2e+20, "900 K": 3e+20}, "seebeck_coefficient_at_that_power_factor_microvolt_per_K": {"300 K": -105, "600 K": -155, "900 K": -172}, "gap_of_these_bands_eV": 1.79}, "structure": {"cell": {"a": 7.001, "b": 7.081, "c": 9.173, "beta": 109.15}, "sites": [["Ba", "2e", 0.2135, 0.25, 0.0463], ["Ba", "2e", 0.2852, 0.25, 0.577], ["Ge", "2e", 0.7934, 0.25, 0.2111], ["Se", "2e", 0.5866, 0.25, 0.3681], ["Se", "2e", 0.6311, 0.25, 0.9409], ["Se", "4f", 0.0114, 0.5097, 0.2735]], "relaxed_in": "r²SCAN+rVV10", "starting_structure": "a measured one from the Crystallography Open Database"}, "ground_state": {"method": "r²SCAN+rVV10", "program": "dft", "energy_above_hull_meV_per_atom": 0, "magnetic_order": "none"}, "notes_on_the_results": {"notes": ["The bands have a gap of 1.79 eV, against a gap of 1.85 eV without spin–orbit coupling.", "Within 0.3 eV of their bottom, the conduction bands have minima at Γ (one valley) and at the zone-boundary point k = (0.5, 0, 0) (one valley, 0.09 eV higher). Here k is in the reciprocal axes of the conventional cell. Valleys with a barrier of under 15 meV between them count as one. Where two bands cross, the interpolation can make the crossing look like a valley.", "The sums count the calculated bands' states within 1.2 eV of the band edges, with BoltzTraP2's limit on the Fermi function's argument (fd._FD_XMAX) set to 60. For the second set, our script finds the mean squared velocity at each energy in bins of 0.005 meV, on up to eight randomly shifted k-meshes.", "BoltzTraP2 interpolated the bands from 562 k-points that symmetry leaves distinct, and misses further points near the edges by about 1 meV. The crystal's lattice planes lie up to 8.7 Å apart, so each k-point near a band edge was put on a line of 12 across the zone, at right angles to those planes. As a check, the sums were repeated with lines of half as many, and with a Fourier series that is smoother from one line to the next, each time with other random shifts. That changes the given tables of Seebeck coefficients and conductivities by 1% or less, with a coefficient's size taken as at least 86 μV/K and at most 500.", "The undoped values hang on the gap, and the coefficient above all on the assumption that electrons and holes have the same relaxation time. At 900 K the two sets disagree even in its sign, so the bands alone don't settle it. At 900 K they hold only for a perfect crystal, since a real one's defects can outnumber so few carriers. At 300 and 600 K so few carriers cross the gap that they aren't given."]}, "run_times": {"this_property": ["r²SCAN single point (14 atoms, 24 k-points): 10 s on 4 vCPUs (AMD EPYC).", "r²SCAN single point (14 atoms, 96 k-points): 13 s on 16 vCPUs (AMD EPYC).", "r²SCAN single point with band energies (14 atoms, 24 k-points, bands at 75 k-points): 16 s on 16 vCPUs (AMD EPYC).", "r²SCAN single point with band energies (14 atoms, 24 k-points, bands at 5 k-points): 8 s on 4 vCPUs (AMD EPYC).", "r²SCAN+SOC single point with band energies, 3 runs (14 atoms, 24 k-points): from 30 s (bands at 33 k-points) to 2.1 min (bands at 193 k-points) on 16 vCPUs (AMD EPYC), summing to 3.7 min.", "r²SCAN+SOC single point with band energies, 2 runs (14 atoms, 24 k-points): 2.8 min (bands at 136 k-points) and 4.6 min (bands at 135 k-points) on 16 vCPUs (Intel Xeon).", "BoltzTraP2, band interpolation and Boltzmann transport, 3 runs (14 atoms, 12 bands): from 8 s (421 irreducible k-points) to 11 s (562 irreducible k-points) on 4 vCPUs (Intel Xeon), summing to 29 s.", "BoltzTraP2, band interpolation and search for valleys (14 atoms, 12 bands, 297 irreducible k-points): 3 s on 4 vCPUs (Intel Xeon).", "Together these used 3.1 vCPU-hours."]}}